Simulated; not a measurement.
{"defect": "a vacancy of O", "place": "0.7 Å into the amorphous SiO₂ from interface 1, GaN(1-100) under SiO₂", "stack": "SiO₂ on GaN(1-100)", "series": ["the O vacancy in a stack of SiO₂ on GaN(1-100), by its depth at interface 1, GaN(1-100) under SiO₂"], "model": "The clean cell has 269 atoms and is 12.7 × 10.4 Å in the plane. It repeats 13 Å of GaN and 12 Å of amorphous SiO₂, with no vacuum. In the plane the GaN has r²SCAN's lattice constant (a = 3.184 Å). The film is one small, fully bonded network of about 2.2 g/cm³, which stands in for the glass. Each face has seven Ga–O and seven N–Si bonds to the film. The cell is one of 48 networks that were annealed by switching bonds under a model of springs, with four H atoms on chosen sorts of site. The learned potential PET-MAD relaxed the lowest, and r²SCAN chose among eight for a low energy, a clean gap, a small field in the channel and a usual density. The cell was aged until 47 anneals and pushes with PET-MAD proposed nothing that r²SCAN put 0.01 eV lower. r²SCAN then relaxed its atoms and its period. A real interface has many local structures, and this is only one.", "method": "Plane-wave PAW DFT in our DFT code, with waves that fade out about a cutoff of 510 eV and end at 561, the one k-point (¼, ¼, ¼) and 0.01 eV of Gaussian smearing. The meta-GGA r²SCAN and the screened hybrid HSE06 each relaxed all the atoms, at a fixed lattice. The learned potential PET-MAD, which knows no charge, relaxed 48 starts near this site and proposed 19 forms. Rough neutral single points, and then the relaxed states' orbitals, suggested which charges could be stable with the Fermi level between about -0.9 and 4.8 eV on HSE06's scale below. No charge past ±4 was tried, nor past ±2 in a cell that differs from the clean one only by an O atom or an added H. r²SCAN relaxed the likeliest forms, and some that were built by rule, with the charge +2, +1 or 0. In each charge that it held, it also relaxed any new form among the lowest two that another learned potential found from those forms and 32 or more distortions. That search had two rounds, whose starts and forms are counted together, repeats included. The second had more and other distortions, and handed up to twice as many forms to r²SCAN. HSE06 relaxed the lowest of them and further starts, with the charge +2, +1 or 0. Each charge's lowest state was then solved again, in every functional, with a free spin and a search for lower electronic states. A charge counts only if it stays at the defect. Its periodic images are removed by this study's own solution of Komsa and Pasquarello's model, with a Gaussian charge and a fitted dipole between layers of calculated permittivity, lined up at the far atoms. As a check, HSE06 relaxed each state again in a cell of twice the area, without that search. A layer's band edges are calculated apart, in the same functional on a k-mesh, and lined up by the potential at its inner atoms. They are the bulk material's, and lack a thin layer's confinement, though a monolayer's are those of the lone sheet. A crystal's have r²SCAN's shift from spin–orbit coupling, which nothing else has, and a glass's lie in the tails of its bands. No energy has vibrations or temperature.", "known_errors": "Against 10 measured levels of dangling bonds at Si and SiC under SiO₂, HSE06 was 0.58 eV off on average (28% of the gap). That failed our check, as it did no better between like cases than predicting no change. On Si its +1/0 levels were on average 0.31 eV too low (28%), and its 0/−1 levels 0.13 eV too high (12%). On SiC those of a C adatom over a second-layer C, which may not be the measured centre, were 2.01 eV too high (62%). On the hollow site, which was tried afterwards, its +1/0 level was 0.43 eV too low (13%), and its 0/−1 level 0.92 eV too high (28%). Against 46 measured levels of main-group defects in bulk crystals, placed in the middle of such stacks' channels, HSE06 gave a value for 43, and was 0.13 eV off on average (7% of the gap). That missed our marks, but beat predicting no change between like cases. Against 24 measured levels of transition metals placed likewise, HSE06 was 0.18 eV off on average (13% of the gap). That passed our check. Against 9 measured levels in insulators, which are less surely assigned, HSE06 gave a value for 7, and was 0.54 eV off on average (8% of the insulator's calculated gap), mostly too low. That missed our marks, but beat predicting no change between like cases. Against 36 measured valence offsets at insulators, HSE06 was 0.73 eV off on average (36% of their size), mostly too low. That missed our marks, but beat predicting no change between like cases. HSE06's isotropic hyperfine couplings were a median of 22% from 9 measured ones. That missed our marks, but beat predicting no change between like cases. A 4×4 k-mesh moved r²SCAN's formation energies of seven defects by up to 0.03 eV (about 1%) in a stack on Si that is 12 Å wide, and a Si vacancy's by 0.18 eV (about 5%) in one of 11 Å. The search for forms had one round unless the method says two, and it can miss a lower one, above all in a glass. After one round, a harder search put some charge over 0.1 eV lower in r²SCAN in 18 of 70 random defects, by 0.55 eV on average (19% of those formation energies) and up to 1.3. After two, a third round did so in 8 of 50 others, by 0.47 eV on average (23% of those formation energies) and up to 1.0. A state with fewer than two unpaired electrons had our DFT code's light search for lower electronic states, and its standard one lowered none of 180 such states. In 139 defects, VASP's r²SCAN levels on the same structures differed by 0.02 eV on average (0.8% of the first layer's HSE06 gap).", "notes": ["The defect may have further levels in its own layer's wider gap, since a charge whose orbital lies in the bands of GaN can't be kept on it here."], "conventions": "Edges, levels and orbitals count from each functional's own valence edge of GaN, where that layer comes nearest to the defect. A formation energy has the Fermi level there, and exchanges atoms with O₂ molecules. Atoms keep their numbers in the clean stack. The near atoms' places count from the defect's centre, with z across the layers. Each is at its periodic image nearest that, so a bond may cross the cell's edge. An IAO charge is an atom's charge in our DFT code's intrinsic atomic orbitals. A distortion includes any shift of whole layers against each other, which so small a cell can exaggerate.", "band_edges_eV": {"r²SCAN": {"GaN": {"valence": 0.0, "conduction": 2.36}, "amorphous SiO₂": {"valence": -0.64, "conduction": 5.73}}, "G₀W₀ from HSE06, in the bulk crystal, on HSE06's scale, with no like correction to the defect's levels": {"known_error": "G₀W₀'s edges aren't shown to be better than the hybrids'. It has no vertex terms or vibrations, its gap of Si is 1.41 eV, or 26% over the 1.12 measured at room temperature, and a start from r²SCAN made seven crystals' gaps 6 to 15% narrower.", "GaN": {"valence": -0.8, "conduction": 3.11}}}, "charge_transition_levels": [{"charges": "+2/+1", "against GaN": {"in the gap": ["HSE06", "HISS"], "under the valence edge": ["TASK", "r²SCAN"]}}, {"charges": "+1/0", "eV": {"r²SCAN": 0.67}, "against GaN": {"in the gap": ["HSE06", "HISS", "TASK", "r²SCAN"]}}], "charge_states": [{"charge": "+2"}, {"charge": "+1", "formation_energy_eV": {"r²SCAN": 3.46}, "higher_forms_without_the_electronic_search": {"r²SCAN": [{"eV_higher": 0.12}, {"eV_higher": 1.73, "new_bonds_angstrom": {"N130–Si172": 1.82}, "broken_bonds_angstrom": {"Ga117–N130": 3.23}}]}}, {"charge": "0", "formation_energy_eV": {"r²SCAN": 4.12}, "higher_forms_without_the_electronic_search": {"r²SCAN": [{"eV_higher": 1.55, "net_spin_moment_mu_B": 0, "new_bonds_angstrom": {"H161–Si172": 1.63}, "broken_bonds_angstrom": {"Ga153–N155": 2.6}}]}}], "agreement_of_the_functionals": {"formation_energies_of_one_sign": "3 of 3"}, "run_times": ["r²SCAN relaxation in our DFT code, 14 runs (268 to 269 atoms): 61 to 562 s each on 16 vCPUs (AMD EPYC, AMD EPYC 9755, Intel Xeon).", "search of the defect's forms with the learned potential PET-MAD, 2 runs (268 atoms): 209 to 377 s each on 16 vCPUs (AMD EPYC, Intel Xeon).", "r²SCAN single point with a search for lower states in our DFT code (269 atoms): 144 s on 16 vCPUs (AMD EPYC).", "r²SCAN rough single points on the proposed forms in our DFT code, 6 runs (268 atoms): 69 to 327 s each on 16 vCPUs (AMD EPYC 9755, Intel Xeon, Intel Xeon 6975P-C).", "relaxations with a learned potential, and not DFT, 5 runs (268 atoms): 6 to 14 s each on one shared H100.", "r²SCAN single point with a search for lower states in our DFT code, 3 runs (268 atoms): 13 to 15 s each on one H100.", "r²SCAN relaxation in our DFT code, 5 runs (268 to 269 atoms): 12 to 24 s each on one H100.", "HSE06 relaxation in our DFT code (269 atoms): 459 s on 16 vCPUs (AMD EPYC).", "HSE06 single point with a search for lower states in our DFT code (269 atoms): 43 s on one H200.", "HSE06 relaxation in our DFT code, 8 runs (268 to 537 atoms): 15 to 89 s each on one H100.", "HSE06 single point with a search for lower states in our DFT code, 6 runs (268 atoms): 42 to 109 s each on one H100.", "HISS single point with a search for lower states in our DFT code, 3 runs (268 atoms): 57 to 60 s each on one H100.", "HISS single point with a search for lower states in our DFT code (269 atoms): 66 s on one H200.", "TASK single point with a search for lower states in our DFT code, 3 runs (268 atoms): 13 to 16 s each on one H100.", "TASK single point with a search for lower states in our DFT code (269 atoms): 142 s on 16 vCPUs (AMD EPYC).", "HSE06 relaxation in our DFT code (538 atoms): 42 s on one H200."]}